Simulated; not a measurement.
{"formula": "TlAlGeS3", "space_group": "P2_1/m", "property": "point defect", "of": {"defect": "N on S's site", "site": ["S", "2e", 0.6422, 0.25, 0.3962]}, "method": {"name": "HSE06 supercell at one k-point, with the atoms held where r²SCAN left them after a search in PBEsol, and corrected for its size", "program": "VASP 6.6.1, with our DFT code for the band gap and the permittivities, and pydefect 0.10.1 for the correction"}, "notes": ["Only the nearest neighbours are listed, so longer bonds may be left out.", "The remaining notes are on the crystal's structure and ground state.", "With spin–orbit coupling a gap in r²SCAN is usually too narrow, so it needn't be nearer the real one than the gap without."], "caution": "Some of these results are doubtful; see the notes after them.", "values": {"host_band_gap_eV": 1.11}, "structure": {"cell": {"a": 8.073, "b": 3.593, "c": 10.081, "beta": 110.19}, "sites": [["Tl", "2e", 0.2228, 0.25, 0.2556], ["Al", "2e", 0.6257, 0.25, 0.1481], ["Ge", "2e", 0.1456, 0.25, 0.5592], ["S", "2e", 0.152, 0.25, 0.7917], ["S", "2e", 0.5937, 0.25, 0.9055], ["S", "2e", 0.6422, 0.25, 0.3962]], "relaxed_in": "r²SCAN", "starting_structure": "a calculated one from the Open Quantum Materials Database"}, "ground_state": {"method": "r²SCAN", "program": "our DFT code", "energy_above_hull_meV_per_atom": 59, "magnetic_order": "none"}, "notes_on_the_results": {"notes": ["Charges from +1 to −1 were calculated, in a supercell of 48 atoms whose images lie 10.5 Å apart. There, at one mean-value k-point, away from Γ, VASP relaxed eleven defect structures with PBEsol, and then, with r²SCAN, the best at each charge that the defect held. A relaxation stops, often at its first step in the second functional, once it is predicted to gain under 4 meV more in the first or 8 meV in the second, and that gain is counted. One that runs out of steps may have up to 50 meV left. The size correction (after Kumagai and Oba) uses a static permittivity of 14 to 29 by axis. Of three sites it is on the one that is lowest at a charge of −1, by 0.52 and 0.59 eV in PBEsol. Its other charges were started only there, and on another site its levels may differ.", "VASP then ran HSE06 on three of the defect's structures and on the perfect cell, with the atoms held. Those are the states that were stable in r²SCAN or might become so, and the hybrid hasn't tested any other charge. The valence-band top is the perfect cell's highest level, moved by r²SCAN's step from its k-point to the true top, and the gap of 1.1 eV is HSE06's by our DFT code. These values leave out spin–orbit coupling, which narrows the ground state's gap by 0.20 eV.", "A carrier is widely spread in the hybrid. In so small a cell its exchange with itself and the size correction then make its level too deep, so that isn't settled.", "A charge of +1 isn't counted, since its last carriers are probably the band's own, which only so small a cell holds near the defect.", "As the Fermi level rises through the gap, the defect's charge seems to go from +1 to −1. (+1/−1) isn't settled, and came out 0.14 eV above the valence-band top and 0.97 eV below the conduction-band bottom. It takes more than one electron at once, but there the charge 0 lies 0.01 eV higher, so near that a negative U isn't shown.", "Counting from the valence-band top, the study from r²SCAN's energies, in the same gap, has (0/−1) shallow, about 0.014 eV from the valence-band top by a hydrogen-like model.", "At a charge of −1, it has 1 Al at 1.93 Å, 2 Ge at 1.94 Å and 1 Tl at 2.52 Å, where S had 2 Ge at 2.42 Å, 1 Al at 2.46 Å and 1 Tl at 3.19 Å, and lies 0.6 Å off the site, and one Tl atom has moved 1.1 Å towards the defect's site. At a charge of +1, it has 2 Ge at 1.92 Å, 1 Al at 1.96 Å and 1 Tl at 2.58 Å, where S had 2 Ge at 2.42 Å, 1 Al at 2.46 Å and 1 Tl at 3.19 Å, and lies 0.7 Å off the site, and one Tl atom has moved 1.1 Å towards the defect's site.", "At a charge of +1 a carrier has a wide orbital, which in so small a cell gains up to 0.12 eV too much by exchange with itself, so it may be bound that much less.", "The remaining notes are on the crystal's structure and ground state.", "Without spin–orbit coupling, a narrow gap in r²SCAN of a compound of Sb, Te, Hg or Tl can be too wide as well as too narrow."], "on_the_method": {"known_error": "Only two deep acceptors' levels were checked, which were 0.06 and 0.13 eV deeper than measured."}}, "run_times": {"this_property": ["Our DFT code, r²SCAN single point, 2 runs (12 atoms): 10 s (40 k-points) and 19 s (144 k-points) on 4 vCPUs (Intel Xeon).", "Our DFT code, HSE06 single point with band energies (12 atoms, 70 k-points, bands at 5 k-points): 5.9 min on 16 vCPUs (Intel Xeon).", "Our DFT code, r²SCAN single point with band energies (12 atoms, 70 k-points, bands at 4 k-points): 11 s on 4 vCPUs (Intel Xeon).", "Our DFT code, r²SCAN DFPT Γ-point phonons, permittivity and Born charges with their ground state (12 atoms, 72 k-points, further k-points of its own for the field's response): 58 s on 16 vCPUs (AMD EPYC).", "Our DFT code, r²SCAN DFPT Γ-point phonons with their ground state (12 atoms, 336 k-points): 74 s on 16 vCPUs (Intel Xeon).", "pydefect, finite-size charge corrections, 12 runs: 2 s each on 4 vCPUs, summing to 24 s.", "Its runs, timed or not, include those on the perfect crystal, and the semilocal search for the defect's structures."]}}